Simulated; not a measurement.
{"property": "segregation of a dopant, solute or vacancy to a planar fault", "host": "Rh", "host_structure": "fcc", "fault": "intrinsic stacking fault on (1 1 1)", "guest": "Be on a site of Rh", "series": ["Guests on sites of Rh at the intrinsic stacking fault on (1 1 1) in fcc Rh"], "definition": "A segregation energy is that of the cell with the guest at a site, less that with it at the reference, 12.1 Å from the fault's middle. A negative one means that the fault binds the guest.", "method": "r²SCAN, with plane waves and PAW, in a fixed periodic cell of 132 sites, in which the faults lie 24 Å apart and the guest 9.3 Å from its images. The learned potential PET-MAD, which knows no charge, relaxed 15 starts, with the guest or its neighbours pushed off each site. r²SCAN relaxed every atom, from each ideal site, keeping each start's symmetry. The plane waves faded out smoothly about a cutoff of 450 eV, with Gaussian smearing of 0.2 eV, and energies are taken to zero width. It was relaxed on 4×4×1 k-points, and its energy is on 7×7×2. The DFT code's search for lower electronic states ran on each final structure, on the coarser mesh, and included magnetic ones. PBEsol and RPBE repeated the main sites as single points on r²SCAN's structures, at 360 and 360 eV. The structures were scaled by 0.995 for PBEsol and 1.014 for RPBE, which brings the pure host to that functional's own volume. There is no spin–orbit coupling, and no vibration or temperature. Neighbours are listed out to 3.28 Å, or to 1.22 times the nearest one's distance if that is more.", "known_errors": "No segregation energy has been checked directly. The changes that they imply in an intrinsic fault's energy missed their check against four measured alloys of Cu and Ag, with 5 to 10% of solute: all fell, as measured, but the median error was 75% (8 mJ/m²), and the three of Cu fell too far. Wider or longer cells, or denser k-meshes, moved the energies of ten substitutional solutes in nonmagnetic elemental metals by 0.005 eV (5%) on average, and at most by 0.02. Larger cells weren't tried in compounds. A search with three times the starts and no symmetry changed one of 13 cases drawn at random, none of them an interstitial, by over 0.01 eV. That was Ni in TiN, by 0.06, which can leave its site in several directions. A metal's expansion is an estimate, corrected by the finer mesh's stress and a guessed stiffness, and can differ by 0.05 Å from its relaxed structure's.", "segregation_energy_on_the_site_nearest_the_fault's_middle_eV": {"r2SCAN": -0.183, "PBEsol": -0.185, "RPBE": -0.161}, "agreement": "The methods agree on the sign. They span 0.024, or 14% of their mean size.", "sites": [{"height_ang": -1.11, "segregation_energy_eV": {"r2SCAN": -0.183, "PBEsol": -0.185, "RPBE": -0.161}, "r2SCAN": {"without_the_guest": {"stacking": "hexagonal", "neighbours_ang": "9 Rh at 2.687, 3 Rh at 2.702", "bader_charge_e": -0.01}, "neighbours_ang": "3 Rh at 2.639, 9 Rh at 2.647", "move_off_the_site_ang": 0.01, "bader_charge_e": 1.5, "segregation_on_the_coarser_mesh_eV": -0.259}}, {"height_ang": -3.3, "segregation_energy_eV": {"r2SCAN": -0.106, "PBEsol": -0.087, "RPBE": -0.084}, "r2SCAN": {"without_the_guest": {"stacking": "cubic", "neighbours_ang": "6 Rh at 2.684, 6 Rh at 2.688", "bader_charge_e": 0.01}, "neighbours_ang": "3 Rh at 2.635, 6 Rh at 2.640, 3 Rh at 2.650", "move_off_the_site_ang": 0.0, "bader_charge_e": 1.52, "segregation_on_the_coarser_mesh_eV": -0.139}}, {"height_ang": -5.49, "segregation_energy_eV": {"r2SCAN": 0.008}, "r2SCAN": {"without_the_guest": {"stacking": "cubic", "neighbours_ang": "3 Rh at 2.683, 9 Rh at 2.688", "bader_charge_e": 0.0}, "neighbours_ang": "9 Rh at 2.645, 3 Rh at 2.650", "move_off_the_site_ang": 0.0, "bader_charge_e": 1.5, "segregation_on_the_coarser_mesh_eV": 0.003}}, {"height_ang": -9.88, "segregation_energy_eV": {"r2SCAN": -0.006}, "r2SCAN": {"without_the_guest": {"stacking": "cubic", "neighbours_ang": "12 Rh at 2.688", "bader_charge_e": 0.0}, "neighbours_ang": "9 Rh at 2.645, 3 Rh at 2.650", "move_off_the_site_ang": 0.0, "bader_charge_e": 1.5, "segregation_on_the_coarser_mesh_eV": -0.021}}, {"height_ang": 12.07, "role": "the reference", "stands_at_eV": 0.0, "r2SCAN": {"without_the_guest": {"stacking": "cubic", "neighbours_ang": "12 Rh at 2.688", "bader_charge_e": 0.0}, "neighbours_ang": "12 Rh at 2.647", "move_off_the_site_ang": 0.0, "bader_charge_e": 1.5}}], "change_in_the_fault's_energy_for_each_percent_of_those_sites_mJ_per_m2": {"about": "It's an estimate for dilute guests spread at random, with no segregation. One part sums the energies on the 6 atomic planes of Rh nearest the fault, and is uncertain by about 0.9, from the reference alone. The other is from the fault's own stress, as each per cent changes the lattice by −0.09%, taken as alike along all axes.", "r2SCAN": -13.0, "its_parts": {"from_the_sites": -14.4, "from_the_lattice": 1.4}}, "relaxation_volume_at_the_reference_from_the_cell's_pressure_r2SCAN_ang3": -3.7, "clean_fault_r2SCAN": {"energy_mJ_per_m2": 248, "expansion_along_the_normal_ang": 0.0, "volume_for_each_site_ang3": 13.73}, "perfect_crystal_r2SCAN": {"space_group": "Fm-3m (225)", "unstrained_cell_to_which_the_indices_refer": {"a_ang": 3.801, "b_ang": 3.801, "c_ang": 3.801, "alpha": 90.0, "beta": 90.0, "gamma": 90.0}, "bulk_modulus_at_fixed_shape_and_sites_GPa": 281}, "structures_r2SCAN": {"about": "The atoms are those nearest the guest, in Å from it, with z along the fault's normal.", "cell_ang": [[8.063, -4.655, 0.0], [0.0, 9.311, 0.0], [0.0, 0.0, 24.144]], "at_a_height_of_-1.11_ang": ["Be 0.000 0.000 0.000", "Rh 1.324 0.764 2.152", "Rh 0.000 -1.528 2.152", "Rh -1.324 0.764 2.152", "Rh 1.316 2.296 -0.010", "Rh 2.647 -0.008 -0.010", "Rh -1.331 -2.288 -0.010", "Rh 1.331 -2.288 -0.010", "Rh -2.647 -0.008 -0.010", "Rh -1.316 2.296 -0.010", "Rh 1.322 0.763 -2.164", "Rh 0.000 -1.526 -2.164", "Rh -1.322 0.763 -2.164", "Rh -2.684 -1.549 -2.195", "Rh 2.684 -1.549 -2.195", "Rh 0.000 3.099 -2.195", "Rh -2.693 -1.555 2.193", "Rh 2.693 -1.555 2.193", "Rh 0.000 3.109 2.193", "Rh 0.000 0.000 4.358", "Rh 2.685 3.096 2.188", "Rh 4.023 0.777 2.188", "Rh -1.339 -3.873 2.188", "Rh 1.339 -3.873 2.188", "Rh -4.023 0.777 2.188", "Rh -2.685 3.096 2.188", "Rh -1.342 -0.775 -4.381", "Rh 0.000 1.550 -4.381", "Rh 2.686 3.097 -2.188", "Rh 1.342 -0.775 -4.381"], "at_the_reference": ["Be 0.000 0.000 0.000", "Rh 1.322 2.290 0.000", "Rh 2.645 0.000 0.000", "Rh -1.322 -2.290 0.000", "Rh 1.322 -2.290 0.000", "Rh -2.645 0.000 0.000", "Rh -1.322 2.290 0.000", "Rh 1.323 0.764 -2.164", "Rh -1.323 -0.764 2.164", "Rh 1.323 -0.764 2.164", "Rh 0.000 -1.528 -2.164", "Rh 0.000 1.528 2.164", "Rh -1.323 0.764 -2.164", "Rh 2.685 1.550 2.185", "Rh -2.685 -1.550 -2.185", "Rh 0.000 -3.100 2.185", "Rh 2.685 -1.550 -2.185", "Rh -2.685 1.550 2.185", "Rh 0.000 3.100 -2.185", "Rh 1.341 0.774 4.381", "Rh -1.341 -0.774 -4.381", "Rh 0.000 -1.549 4.381", "Rh 1.341 -0.774 -4.381", "Rh -1.341 0.774 4.381", "Rh 0.000 1.549 -4.381", "Rh -4.029 -0.780 2.186", "Rh 2.690 3.099 -2.186", "Rh -2.690 -3.099 2.186", "Rh 4.029 0.780 -2.186", "Rh -1.339 -3.879 -2.186"]}, "run_times": ["r²SCAN relaxation of the perfect crystal, in the DFT code (1 atoms): 13 s on 8 vCPUs (AMD EPYC).", "r²SCAN relaxation of a fault, with single points of it and of the perfect crystal, in the DFT code (11 atoms): 267 s on 16 vCPUs (AMD EPYC).", "a search of a guest's sites and forms on the learned potential PET-MAD (132 atoms): 85 s on 16 vCPUs (AMD EPYC).", "r²SCAN runs of the wide cell without a guest, in the DFT code, 2 runs (132 atoms): 260 to 268 s each on 16 vCPUs (AMD EPYC, Intel Xeon).", "r²SCAN relaxation and single point of a guest at one site, in the DFT code, 5 runs (132 atoms): 1,398 to 2,462 s each on 16 vCPUs (AMD EPYC, Intel Xeon).", "PBEsol search for the perfect crystal's volume, in the DFT code (1 atoms): 7 s on 8 vCPUs (AMD EPYC).", "PBEsol single points on r²SCAN's structures, in the DFT code, 3 runs (132 atoms): 491 to 918 s each on 16 vCPUs (AMD EPYC).", "RPBE search for the perfect crystal's volume, in the DFT code (1 atoms): 8 s on 8 vCPUs (AMD EPYC).", "RPBE single points on r²SCAN's structures, in the DFT code, 3 runs (132 atoms): 496 to 892 s each on 16 vCPUs (AMD EPYC)."]}